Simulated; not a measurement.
{"formula": "GeO2", "space_group": "P4_12_12", "property": "point defect", "of": {"defect": "S on O's site"}, "method": {"name": "r²SCAN supercell at one k-point, searched from several starting structures in PBEsol, corrected for its size, and set against HSE06's band edges", "program": "VASP 6.6.1, with our DFT code for the band edges and the permittivity, and pydefect 0.10.1 for the correction"}, "notes": ["Charges from +2 to −2 were calculated, in a supercell of 48 atoms whose images lie 10.0 Å apart. There, at one mean-value k-point, away from Γ, VASP relaxed 16 defect structures with PBEsol, and then, with r²SCAN, the best at each charge that the defect held. A relaxation stops, often at its first step in the second functional, once it is predicted to gain under 4 meV more in the first or 8 meV in the second, and that gain is counted. One that runs out of steps may have up to 50 meV left. The size correction (after Kumagai and Oba) uses a static permittivity of 4.7 to 5.7 by axis.", "An electron that might trap itself beside it wasn't sought. Only the nearest neighbours are listed, so longer bonds may be left out.", "The remaining notes are on the crystal's structure and ground state.", "The gap in r²SCAN is typically 20 to 30% too narrow, by our tests."], "caution": "Some of these results are doubtful; see the notes after them.", "structure": {"cell": {"a": 4.98, "c": 7.11}, "sites": [["Ge", "4a", 0.1742, 0.1742, 0], ["O", "8b", 0.1671, 0.7742, 0.4573]], "relaxed_in": "r²SCAN", "starting_structure": "a calculated one from the Materials Project"}, "values": {"stable_charges": null, "transition_levels": null, "formation_energy_with_fermi_level_at_valence_band_top_eV": null, "formation_energy_with_fermi_level_in_mid_gap_eV": null}, "ground_state": {"method": "r²SCAN", "program": "our DFT code", "energy_above_hull_meV_per_atom": 72, "magnetic_order": "none"}, "notes_on_the_results": {"notes": ["The band edges are HSE06's, by our DFT code, 5.4 eV apart. Aligned by the mean electrostatic potential, HSE06's valence-band top lies 0.86 eV below r²SCAN's, and its conduction-band bottom 0.37 eV above r²SCAN's, whose gap is 4.21 eV with the supercell's settings. Unless it is said below, a deep level stays put while those edges move, so its depth changes by that edge's shift.", "The defect's levels aren't settled, since at a charge of +2 the whole cell rearranged. Started from the same rearrangement, the perfect supercell gains nothing that matters in PBEsol, so the rearrangement is the defect's own, and reaches too far for this cell.", "The study goes on without counting those runs of the defect, so none of the numbers below is settled. As the Fermi level rises through the gap, the defect's charge goes from +1 to 0. (+1/0) lies 1.45 eV above the valence-band top and 4.00 eV below the conduction-band bottom.", "At a charge of 0, it has 2 Ge at 2.17 Å, where O had 2 Ge at 1.75 Å, and lies 0.6 Å off the site. At a charge of +1, with one unpaired electron and 73% of the atoms' spin on one S, it has 2 Ge at 2.30 Å, where O had 2 Ge at 1.75 Å, and lies 0.6 Å off the site.", "Formation energy, not settled: 0.60 eV with the Fermi level in mid-gap (−0.86 eV at the valence-band top and 0.60 eV at the conduction-band bottom), under the conditions of growth that favour the defect most, with chemical potentials, counted from the elements at 0 K, of 0.00 eV for S and −2.02 eV for O, in equilibrium with solid GeS₂ from the Materials Project. Where the energy is below zero, the defect would form until it had moved the Fermi level.", "At a charge of +1 the defect can capture an electron from the conduction-band bottom, which frees 4.00 eV. Its luminescence isn't settled, since its levels aren't, so these numbers are only for information. The atoms then move, by 2.7 amu^½ Å in mass-weighted distance, and give 0.96 eV to phonons, so the emission peaks at 3.03 eV. Of that relaxation, 0.37 eV is the correction for the cell's size, mostly for the ions' polarisation beyond it. The motion and its forces are only those within the cell. By the forces that set off that motion, the phonons' mean energy is 56 meV, and so the Huang–Rhys factor is 17. That makes the band 0.54 eV wide at half its height in the cold, and 0.61 eV at 300 K. The two states' parabolas cross 2.4 eV up, which is the classical barrier to capture without light. Any error in HSE06's gap passes into these energies.", "At a charge of +2 at least one starting structure didn't settle, or rearranged the whole cell, and is left out.", "These further numbers aren't settled. Another state at a charge of +2 isn't counted, since the whole cell rearranged. If it is counted, then by r²SCAN's own states, at +2, +1 and 0, (+2/+1) lies 0.31 eV above the valence-band top.", "The remaining notes are on the crystal's structure and ground state.", "The crystal lies 72 meV per atom above another structure of this formula, one from the Materials Project in space group P4_2/mnm."], "on_the_method": {"known_error": "This sort of defect wasn't checked systematically, but donors' levels deeper than 0.1 eV were 0.4 eV from measured ones on average, and anion vacancies' 0.6 eV; formation energies were 0.5 eV off for Schottky and Frenkel pairs, nearly all in halides, and a like calculation of neutral oxygen vacancies was 0.8 eV off."}}, "run_times": {"this_property": ["Our DFT code, r²SCAN single point (12 atoms, 64 k-points): 4 s on 4 vCPUs (AMD EPYC 9R45).", "Our DFT code, HSE06 single point (12 atoms, 32 k-points): 11 s on 16 vCPUs (AMD EPYC).", "Our DFT code, r²SCAN single point with band energies (12 atoms, 108 k-points, bands at 4 k-points): 6 s on 4 vCPUs (Intel Xeon 6975P-C).", "Our DFT code, r²SCAN DFPT Γ-point phonons, permittivity and Born charges with their ground state (12 atoms, 64 k-points, further k-points of its own for the field's response): 24 s on 16 vCPUs (AMD EPYC).", "pydefect, finite-size charge corrections, 16 runs: 2 to 3 s each on 4 vCPUs (AMD EPYC), summing to 44 s.", "Its runs, timed or not, include those on the perfect crystal, and any on an element, but not those behind its hull of competing phases."]}}